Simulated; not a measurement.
{"series": "Core levels after adsorption of CF4 on bare oxides", "what_changes": "the oxide", "about": "These values are gathered from the members' own records, and the series may have further members that aren't given here. A pair of members is compared in the methods that have both. The methods disagree on it if two put it in opposite orders, each by more than any stated margin, and it's otherwise too close to tell if one is within that margin. Signs are counted likewise. A percentage is null where the mean size is within the margin. Agreement between methods doesn't show that they're right.", "quantities": [{"quantity": "F 1s binding energy from the clean face's vacuum level, in eV", "methods_and_checks": ["Plane-wave PAW DFT in VASP 6.6.1, as the difference of total energies with and without a core hole, corrected on a surface for the hole's periodic images. Each functional takes the same structure, which r²SCAN+rVV10 in our DFT code relaxed, mostly from a learned potential's proposal. Each element's binding energies are tied to one measured line, so the functionals' agreement on their size shows little, and it's their changes between members that test them. The runs have a frozen core, and on our test molecules r²SCAN's 2p shifts of Al, Si, P and S were on average 6 to 7% larger than all-electron PySCF's, by up to 0.6 eV, and some metals' were off by as large a share or more. A small shift whose initial- and final-state parts nearly cancel can be off by a larger one. A member with unlike atoms of an element gives the sort that its note names. Unless the quantity names an element, that atom can be of another element from one member to the next, as the one that binds comes first. Outside metals each face has its own zero, its vacuum level, so a change of binding energy between faces includes that of their potentials, and spectra wouldn't show it as it stands. Members can differ in their site and coverage, and their own records have the known errors."], "members": [{"member": "bare α-Al₂O₃(0001)", "note": "1s of F in CF4, bonded to C, and to Al of the surface; its sort is unchecked against measurements", "r²SCAN": 695.23, "HSE06": 695.23, "PBEsol": 695.08}, {"member": "bare monoclinic ZrO₂(-111)", "note": "1s of F in CF4, bonded to C, and to Zr of the surface; its sort is unchecked against measurements", "r²SCAN": 694.79, "HSE06": 694.82, "PBEsol": 694.62}, {"member": "bare monoclinic HfO₂(-111)", "note": "1s of F in CF4, bonded to C, and to Hf of the surface; its sort is unchecked against measurements", "r²SCAN": 694.86, "HSE06": 694.88, "PBEsol": 694.7}], "agreement": {"margin": 0.1, "all methods": {"on_each_member's_sign": {"agree": 3, "disagree": 0}, "on_each_pair's_order": {"agree": 2, "disagree": 0, "too_close_to_tell": 1}}, "HSE06 against r²SCAN": {"on_each_member's_sign": {"agree": 3, "disagree": 0}, "on_each_pair's_order": {"agree": 2, "disagree": 0, "too_close_to_tell": 1}, "mean_difference": 0.0167, "mean_absolute_difference_as_percent_of_the_mean_size": 0.0, "mean_absolute_difference_in_changes_between_members_as_percent_of_their_mean_size": 6.8}, "PBEsol against r²SCAN": {"on_each_member's_sign": {"agree": 3, "disagree": 0}, "on_each_pair's_order": {"agree": 2, "disagree": 0, "too_close_to_tell": 1}, "mean_difference": -0.16, "mean_absolute_difference_as_percent_of_the_mean_size": 0.0, "mean_absolute_difference_in_changes_between_members_as_percent_of_their_mean_size": 4.5}}}, {"quantity": "shift from free CF4's F bonded to C, in eV", "methods_and_checks": ["Plane-wave PAW DFT in VASP 6.6.1, as the difference of total energies with and without a core hole, corrected on a surface for the hole's periodic images. Each functional takes the same structure, which r²SCAN+rVV10 in our DFT code relaxed, mostly from a learned potential's proposal. Each element's binding energies are tied to one measured line, so the functionals' agreement on their size shows little, and it's their changes between members that test them. The runs have a frozen core, and on our test molecules r²SCAN's 2p shifts of Al, Si, P and S were on average 6 to 7% larger than all-electron PySCF's, by up to 0.6 eV, and some metals' were off by as large a share or more. A small shift whose initial- and final-state parts nearly cancel can be off by a larger one. A member with unlike atoms of an element gives the sort that its note names. Unless the quantity names an element, that atom can be of another element from one member to the next, as the one that binds comes first. Outside metals each face has its own zero, its vacuum level, so a change of binding energy between faces includes that of their potentials, and spectra wouldn't show it as it stands. Members can differ in their site and coverage, and their own records have the known errors."], "members": [{"member": "bare α-Al₂O₃(0001)", "note": "1s of F in CF4, bonded to C, and to Al of the surface; counted from free CF4's F bonded to C; its sort is unchecked against measurements", "r²SCAN": -0.16, "HSE06": -0.19, "PBEsol": -0.25}, {"member": "bare monoclinic ZrO₂(-111)", "note": "1s of F in CF4, bonded to C, and to Zr of the surface; counted from free CF4's F bonded to C; its sort is unchecked against measurements", "r²SCAN": -0.61, "HSE06": -0.6, "PBEsol": -0.71}, {"member": "bare monoclinic HfO₂(-111)", "note": "1s of F in CF4, bonded to C, and to Hf of the surface; counted from free CF4's F bonded to C; its sort is unchecked against measurements", "r²SCAN": -0.53, "HSE06": -0.54, "PBEsol": -0.63}], "agreement": {"margin": 0.1, "all methods": {"on_each_member's_sign": {"agree": 3, "disagree": 0}, "on_each_pair's_order": {"agree": 2, "disagree": 0, "too_close_to_tell": 1}}, "HSE06 against r²SCAN": {"on_each_member's_sign": {"agree": 3, "disagree": 0}, "on_each_pair's_order": {"agree": 2, "disagree": 0, "too_close_to_tell": 1}, "mean_difference": -0.01, "mean_absolute_difference_as_percent_of_the_mean_size": 3.8, "mean_absolute_difference_in_changes_between_members_as_percent_of_their_mean_size": 8.9}, "PBEsol against r²SCAN": {"on_each_member's_sign": {"agree": 3, "disagree": 0}, "on_each_pair's_order": {"agree": 2, "disagree": 0, "too_close_to_tell": 1}, "mean_difference": -0.0967, "mean_absolute_difference_as_percent_of_the_mean_size": 22.3, "mean_absolute_difference_in_changes_between_members_as_percent_of_their_mean_size": 2.2}}}, {"quantity": "C 1s binding energy from the clean face's vacuum level, in eV", "methods_and_checks": ["Plane-wave PAW DFT in VASP 6.6.1, as the difference of total energies with and without a core hole, corrected on a surface for the hole's periodic images. Each functional takes the same structure, which r²SCAN+rVV10 in our DFT code relaxed, mostly from a learned potential's proposal. Each element's binding energies are tied to one measured line, so the functionals' agreement on their size shows little, and it's their changes between members that test them. The runs have a frozen core, and on our test molecules r²SCAN's 2p shifts of Al, Si, P and S were on average 6 to 7% larger than all-electron PySCF's, by up to 0.6 eV, and some metals' were off by as large a share or more. A small shift whose initial- and final-state parts nearly cancel can be off by a larger one. A member with unlike atoms of an element gives the sort that its note names. Unless the quantity names an element, that atom can be of another element from one member to the next, as the one that binds comes first. Outside metals each face has its own zero, its vacuum level, so a change of binding energy between faces includes that of their potentials, and spectra wouldn't show it as it stands. Members can differ in their site and coverage, and their own records have the known errors."], "members": [{"member": "bare α-Al₂O₃(0001)", "note": "1s of C in CF4, bonded to 4 F; its own record has a doubt; its sort is unchecked against measurements. Its energy was slow to settle, probably as electrons drifted into a level that the hole pulls down, so every functional's value may include some or all of that transfer. Its values, but for PBEsol's, are from a second start, which stops sooner, with less transfer of electrons, and where a transfer is real the first may be the better.", "HSE06": 301.85, "PBEsol": 301.07}, {"member": "bare monoclinic ZrO₂(-111)", "note": "1s of C in CF4, bonded to 4 F; its own record has a doubt; its sort is unchecked against measurements. Its energy was slow to settle, probably as electrons drifted into a level that the hole pulls down, so every functional's value may include some or all of that transfer.", "HSE06": 301.57, "PBEsol": 300.83}, {"member": "bare monoclinic HfO₂(-111)", "note": "1s of C in CF4, bonded to 4 F; its own record has a doubt; its sort is unchecked against measurements. Its energy was slow to settle, probably as electrons drifted into a level that the hole pulls down, so every functional's value may include some or all of that transfer.", "HSE06": 301.62, "PBEsol": 300.89}]}, {"quantity": "shift from free CF4's C bonded to 4 F, in eV", "methods_and_checks": ["Plane-wave PAW DFT in VASP 6.6.1, as the difference of total energies with and without a core hole, corrected on a surface for the hole's periodic images. Each functional takes the same structure, which r²SCAN+rVV10 in our DFT code relaxed, mostly from a learned potential's proposal. Each element's binding energies are tied to one measured line, so the functionals' agreement on their size shows little, and it's their changes between members that test them. The runs have a frozen core, and on our test molecules r²SCAN's 2p shifts of Al, Si, P and S were on average 6 to 7% larger than all-electron PySCF's, by up to 0.6 eV, and some metals' were off by as large a share or more. A small shift whose initial- and final-state parts nearly cancel can be off by a larger one. A member with unlike atoms of an element gives the sort that its note names. Unless the quantity names an element, that atom can be of another element from one member to the next, as the one that binds comes first. Outside metals each face has its own zero, its vacuum level, so a change of binding energy between faces includes that of their potentials, and spectra wouldn't show it as it stands. Members can differ in their site and coverage, and their own records have the known errors."], "members": [{"member": "bare α-Al₂O₃(0001)", "note": "1s of C in CF4, bonded to 4 F; counted from free CF4's C bonded to 4 F; its own record has a doubt; its sort is unchecked against measurements. Its energy was slow to settle, probably as electrons drifted into a level that the hole pulls down, so every functional's value may include some or all of that transfer. Its values, but for PBEsol's, are from a second start, which stops sooner, with less transfer of electrons, and where a transfer is real the first may be the better.", "HSE06": -0.13, "PBEsol": -0.33}, {"member": "bare monoclinic ZrO₂(-111)", "note": "1s of C in CF4, bonded to 4 F; counted from free CF4's C bonded to 4 F; its own record has a doubt; its sort is unchecked against measurements. Its energy was slow to settle, probably as electrons drifted into a level that the hole pulls down, so every functional's value may include some or all of that transfer.", "HSE06": -0.41, "PBEsol": -0.57}, {"member": "bare monoclinic HfO₂(-111)", "note": "1s of C in CF4, bonded to 4 F; counted from free CF4's C bonded to 4 F; its own record has a doubt; its sort is unchecked against measurements. Its energy was slow to settle, probably as electrons drifted into a level that the hole pulls down, so every functional's value may include some or all of that transfer.", "HSE06": -0.37, "PBEsol": -0.51}]}, {"quantity": "shift from the substrate's own line, of a surface atom that the species has changed, in eV", "methods_and_checks": ["Plane-wave PAW DFT in VASP 6.6.1, as the difference of total energies with and without a core hole, corrected on a surface for the hole's periodic images. Each functional takes the same structure, which r²SCAN+rVV10 in our DFT code relaxed, mostly from a learned potential's proposal. Each element's binding energies are tied to one measured line, so the functionals' agreement on their size shows little, and it's their changes between members that test them. The runs have a frozen core, and on our test molecules r²SCAN's 2p shifts of Al, Si, P and S were on average 6 to 7% larger than all-electron PySCF's, by up to 0.6 eV, and some metals' were off by as large a share or more. A small shift whose initial- and final-state parts nearly cancel can be off by a larger one. A member with unlike atoms of an element gives the sort that its note names. Unless the quantity names an element, that atom can be of another element from one member to the next, as the one that binds comes first. Outside metals each face has its own zero, its vacuum level, so a change of binding energy between faces includes that of their potentials, and spectra wouldn't show it as it stands. Members can differ in their site and coverage, and their own records have the known errors."], "members": [{"member": "bare α-Al₂O₃(0001)", "note": "2p3/2 of surface Al bonded to 3 O, and to F of the species; its sort is unchecked against measurements", "HSE06": 0.48, "PBEsol": 0.48}, {"member": "bare monoclinic ZrO₂(-111)", "note": "3d5/2 of surface Zr bonded to 6 O, and to F of the species; its sort is unchecked against measurements", "HSE06": 0.22, "PBEsol": 0.19}, {"member": "bare monoclinic HfO₂(-111)", "note": "4f7/2 of surface Hf bonded to 6 O, and to F of the species; its sort is unchecked against measurements", "r²SCAN": 0.29, "HSE06": 0.33, "PBEsol": 0.29}]}]}